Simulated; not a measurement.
{"material": "amorphous SiO₂/largely crystalline HfO₂ with an oxide layer of 75% Ge and 25% Be", "family": "dipole layers between amorphous silica and largely crystalline hafnia", "design": {"dopant": "Ge", "codopant": "Be", "share": 25}, "added_cations_1e14_per_cm2": {"Be": 1.81, "Ge": 5.44}, "method": "Learned potentials made this structure. NEP89 quenched the two films, and PET-MAD relaxed them, and then, with every mass set to 25 u, melted the middle of the stack at 5000 K, held it at 3200 K for 4.5 ps, cooled it to 1400 K in 9 ps and then to 100 K, and relaxed it. r²SCAN at 500 eV (PAW, Γ point, dipole correction) then relaxed it for up to 12 steps, towards 0.12 eV/Å. Atoms tagged 0 stayed where the potentials put them, and those tagged 2 moved as one body. The undoped stacks' and crystalline oxides' values were calculated beforehand in the DFT code, with the same PAW files. A threshold shift is the vacuum step of a blank, which is the same stack with a layer of HfO₂, less this stack's.", "check_against_measurements": "This method missed its check: for six elements, differences between mean shifts were 0.32 V off, where 0.25 was allowed and predicting no change gives 0.44. That supports a large change's direction, and not its size. The other quantities are unchecked. No measured shift was compared for Be. No measured shift was compared for Ge.", "limits": "There is no silicon channel, gate metal or fixed charge, and the layer was put at the interface by hand. The potentials have no explicit long-range electrostatics. PET-MAD's energies favour large dipoles more than r²SCAN's do, so it probably exaggerates differences between layers. The slab's free faces can set its gap. The melt's height is fixed by an assumed volume for each oxide, which the added thickness mostly repeats.", "note": "This is one small glass. Its step scatters from glass to glass by 0.6 to 1.2 V, depending on the layer, so only the mean of many is a prediction. A state's shares are as the DFT code divides it among the atoms, and another division would give other shares.", "zero_of_the_shifts": "The blank only adds HfO₂ to HfO₂, which should shift nothing, yet its vacuum step lies 0.26 ± 0.05 V from that of the stack with no layer, for an unknown cause. So the zero of these shifts is unsure by about that much, and those from the blank were mostly more negative than the measured ones. This layer's mean shift is negative from the blank and positive from the stack with no layer, so the calculation doesn't show which way it moves a threshold.", "threshold_shift_of_all_cells_V": {"mean": -0.013, "standard_error": 0.083, "cells": 125, "mean_from_the_stack_with_no_layer": 0.26}, "r2SCAN": {"vacuum_step_hafnia_less_silica_eV": -1.363, "slab_gap_eV": 4.285, "highest_filled_state_shares": {"O": 0.95, "Si": 0.0, "Hf": 0.05, "Ge": 0.0, "Be": 0.0}, "lowest_empty_state_shares": {"O": 0.61, "Si": 0.04, "Hf": 0.12, "Ge": 0.22, "Be": 0.01}, "threshold_shift_V": 0.364, "largest_force_left_eV_per_angstrom": 0.968, "dopants": {"Be": {"effective_coordination_number": 2.87, "oxygen_bond_angstrom": 1.521, "share_of_its_oxygens_on_Si": 0.8, "share_of_its_oxygens_on_Hf": 0.0}, "Ge": {"effective_coordination_number": 4.15, "oxygen_bond_angstrom": 1.768, "share_of_its_oxygens_on_Si": 0.24, "share_of_its_oxygens_on_Hf": 0.67}}, "Si_O_Si_bridges": 42, "oxygens_on_one_Si": 12, "O_O_bonds": 0}, "structure_from_the_learned_potentials": {"cell_angstrom": [10.5, 10.5, 29.0], "elements": "O O Si Si Si Si O Si O O O Si O O O O O O O O Si Si Si Si O O O O O O O Si O O O O O O Si O Si O O O Si Si Si Si O O Si Si Si O O O Si O O O O O O Si Si Si O O O O O O Hf O O O Hf O Hf O O Hf Hf O Hf O O O O Hf O Hf Hf O O O O O O O O O O O O O O O O Hf O O Hf Hf O Hf O O O O Hf Hf Hf O Hf Hf Hf Hf O O O O O O Hf O O O O Hf Hf O O Hf Ge O Ge O O O O O Be O O Be O Ge Ge O O O Ge Ge O O", "tags": "0100001111100111010100100100001000100110110110111110111110110001001100001121112222212221222111221122212121111112122221121212122112112221121121211111111111111111111111", "positions_angstrom": [[1.488, 1.186, 7.057], [3.599, 1.327, 10.235], [5.208, 3.607, 6.401], [2.001, 6.512, 8.622], [0.108, 1.765, 7.751], [2.524, 10.424, 6.831], [10.121, 6.64, 14.089], [7.359, 6.4, 11.759], [2.924, 1.228, 12.92], [1.603, 2.76, 11.28], [1.667, 9.249, 11.169], [10.142, 4.735, 8.051], [2.964, 9.984, 8.35], [6.922, 9.497, 11.157], [4.177, 8.24, 12.045], [4.709, 9.537, 10.191], [0.076, 7.246, 5.257], [7.757, 7.372, 12.996], [6.92, 10.474, 6.27], [5.943, 5.661, 12.107], [5.449, 0.636, 6.603], [6.545, 5.991, 6.543], [4.542, 4.9, 11.673], [3.738, 6.014, 6.266], [5.057, 3.62, 8.017], [6.793, 3.889, 10.031], [7.717, 6.801, 5.787], [5.443, 2.107, 5.924], [2.614, 6.814, 5.433], [1.752, 9.341, 5.899], [2.378, 7.081, 10.108], [5.653, 4.68, 9.081], [9.348, 0.839, 7.242], [1.266, 7.563, 7.626], [9.513, 9.054, 10.471], [9.539, 5.99, 7.231], [3.376, 6.123, 7.851], [5.296, 10.442, 12.933], [8.628, 7.12, 14.366], [9.103, 8.836, 6.372], [5.34, 9.419, 11.675], [0.259, 1.688, 9.328], [10.342, 3.314, 7.271], [9.258, 2.853, 11.137], [8.349, 4.056, 10.527], [9.23, 7.217, 6.187], [3.12, 2.158, 11.577], [0.56, 7.412, 18.631], [4.508, 5.173, 10.065], [9.096, 4.5, 9.2], [0.17, 2.087, 10.887], [4.172, 0.146, 9.228], [2.634, 7.94, 11.485], [8.432, 5.195, 11.664], [3.492, 8.635, 16.62], [4.282, 3.278, 11.862], [0.132, 9.64, 11.479], [7.96, 9.428, 8.467], [10.486, 0.708, 11.695], [7.528, 7.258, 10.346], [6.523, 4.466, 5.975], [3.907, 4.44, 5.838], [3.986, 0.092, 6.084], [7.939, 8.838, 10.042], [1.427, 7.761, 6.009], [8.323, 10.082, 7.04], [3.326, 5.581, 12.384], [1.896, 7.429, 12.893], [5.176, 6.732, 6.076], [1.083, 5.178, 8.662], [6.45, 5.825, 8.193], [5.37, 0.556, 8.223], [7.29, 1.76, 19.577], [6.702, 0.836, 17.811], [7.533, 4.252, 21.92], [1.971, 2.755, 15.16], [5.674, 9.554, 17.572], [8.99, 5.398, 20.035], [7.534, 8.033, 23.299], [0.538, 6.786, 21.718], [4.034, 4.258, 21.93], [5.784, 5.368, 22.204], [4.032, 8.036, 23.305], [9.66, 7.862, 19.386], [5.784, 0.124, 22.212], [0.534, 4.257, 21.93], [9.283, 1.487, 23.692], [9.255, 2.785, 19.701], [2.283, 1.492, 23.699], [4.033, 2.788, 23.323], [5.784, 1.489, 23.69], [2.289, 4.385, 18.458], [7.697, 6.916, 19.605], [0.524, 5.831, 18.177], [2.284, 9.184, 23.736], [2.284, 3.936, 23.743], [2.294, 2.872, 19.922], [9.618, 3.143, 16.029], [9.28, 3.932, 23.741], [0.536, 9.511, 21.92], [4.026, 1.538, 21.736], [5.765, 0.486, 20.179], [2.282, 6.741, 23.683], [1.995, 7.961, 19.205], [7.532, 1.534, 21.734], [7.687, 3.072, 17.741], [2.338, 0.284, 19.977], [5.816, 6.174, 19.912], [5.721, 4.445, 16.408], [5.449, 2.596, 17.021], [4.458, 8.695, 18.986], [4.022, 6.787, 21.719], [9.274, 9.641, 18.213], [0.536, 8.034, 23.304], [5.786, 9.18, 23.731], [2.284, 0.13, 22.217], [7.534, 9.507, 21.913], [2.252, 0.313, 15.882], [8.732, 8.579, 15.166], [4.032, 9.511, 21.92], [2.454, 9.732, 17.978], [0.533, 2.787, 23.324], [3.988, 1.672, 19.636], [9.285, 6.737, 23.671], [0.594, 1.773, 19.653], [9.284, 5.368, 22.203], [2.283, 5.374, 22.208], [3.924, 6.944, 19.654], [3.622, 3.059, 17.737], [5.787, 3.934, 23.742], [7.802, 0.285, 13.65], [0.797, 0.593, 18.001], [5.782, 6.74, 23.67], [0.535, 1.539, 21.737], [7.534, 2.785, 23.32], [2.535, 5.457, 20.101], [9.245, 0.248, 19.866], [9.282, 9.177, 23.729], [4.136, 0.521, 17.923], [9.356, 4.321, 18.371], [9.285, 0.124, 22.213], [0.444, 8.608, 17.461], [7.532, 6.78, 21.716], [0.633, 1.663, 16.149], [8.282, 2.092, 16.347], [5.671, 7.216, 16.679], [3.902, 6.972, 16.363], [0.634, 3.232, 18.049], [6.884, 2.041, 15.342], [9.067, 0.576, 16.769], [7.816, 5.992, 15.182], [7.88, 5.821, 17.848], [2.876, 6.341, 13.564], [6.003, 9.753, 15.638], [7.437, 8.708, 18.423], [0.467, 7.619, 13.385], [3.506, 5.998, 17.802], [6.737, 5.82, 16.5], [2.999, 1.419, 14.67], [10.243, 9.019, 12.979], [4.687, 1.581, 15.139], [10.402, 0.679, 14.592], [6.175, 0.469, 14.418], [9.228, 9.993, 14.214], [3.333, 6.216, 14.985], [5.649, 2.868, 19.237]]}, "structure_after_r2SCAN": {"cell_angstrom": [10.5, 10.5, 29.0], "elements": "O O Si Si Si Si O Si O O O Si O O O O O O O O Si Si Si Si O O O O O O O Si O O O O O O Si O Si O O O Si Si Si Si O O Si Si Si O O O Si O O O O O O Si Si Si O O O O O O Hf O O O Hf O Hf O O Hf Hf O Hf O O O O Hf O Hf Hf O O O O O O O O O O O O O O O O Hf O O Hf Hf O Hf O O O O Hf Hf Hf O Hf Hf Hf Hf O O O O O O Hf O O O O Hf Hf O O Hf Ge O Ge O O O O O Be O O Be O Ge Ge O O O Ge Ge O O", "tags": "0100001111100111010100100100001000100110110110111110111110110001001100001121112222212221222111221122212121111112122221121212122112112221121121211111111111111111111111", "positions_angstrom": [[1.488, 1.186, 7.057], [3.648, 1.402, 10.17], [5.208, 3.607, 6.401], [2.001, 6.512, 8.622], [0.108, 1.765, 7.751], [2.524, 10.424, 6.831], [10.143, 6.49, 14.157], [7.397, 6.36, 11.75], [2.9, 1.356, 12.786], [1.57, 2.814, 11.161], [1.641, 9.08, 11.316], [10.142, 4.735, 8.051], [2.964, 9.984, 8.35], [6.808, 9.385, 11.068], [4.176, 8.109, 12.026], [4.574, 9.49, 10.181], [0.076, 7.246, 5.257], [7.838, 7.262, 13.026], [6.92, 10.474, 6.27], [5.925, 5.708, 12.077], [5.449, 0.636, 6.603], [6.545, 5.991, 6.543], [4.519, 5.009, 11.597], [3.738, 6.014, 6.266], [5.057, 3.62, 8.017], [6.773, 3.872, 10.028], [7.717, 6.801, 5.787], [5.443, 2.107, 5.924], [2.614, 6.814, 5.433], [1.752, 9.341, 5.899], [2.307, 7.052, 10.106], [5.653, 4.68, 9.081], [9.348, 0.839, 7.242], [1.266, 7.563, 7.626], [9.464, 9.128, 10.587], [9.539, 5.99, 7.231], [3.376, 6.123, 7.851], [5.121, 10.359, 12.836], [8.616, 6.848, 14.411], [9.103, 8.836, 6.372], [5.247, 9.306, 11.616], [0.221, 1.593, 9.328], [10.342, 3.314, 7.271], [9.222, 2.76, 11.109], [8.339, 3.994, 10.514], [9.23, 7.217, 6.187], [3.105, 2.257, 11.459], [0.426, 6.589, 18.666], [4.517, 5.265, 10.005], [9.106, 4.486, 9.217], [0.162, 2.038, 10.871], [4.172, 0.146, 9.228], [2.623, 7.71, 11.58], [8.405, 5.101, 11.683], [3.185, 7.964, 16.509], [4.209, 3.417, 11.813], [0.153, 9.603, 11.582], [7.96, 9.428, 8.467], [10.604, 0.693, 11.775], [7.648, 7.208, 10.352], [6.523, 4.466, 5.975], [3.907, 4.44, 5.838], [3.986, 0.092, 6.084], [7.942, 8.818, 10.036], [1.427, 7.761, 6.009], [8.323, 10.082, 7.04], [3.238, 5.776, 12.139], [1.86, 7.349, 13.05], [5.176, 6.732, 6.076], [1.083, 5.178, 8.662], [6.45, 5.825, 8.193], [5.37, 0.556, 8.223], [7.199, 1.008, 19.396], [6.346, 0.259, 17.626], [7.454, 3.43, 21.777], [1.972, 2.516, 15.404], [5.472, 8.937, 17.47], [8.834, 4.619, 19.9], [7.454, 7.211, 23.156], [0.459, 5.964, 21.575], [3.954, 3.436, 21.787], [5.705, 4.546, 22.061], [3.952, 7.214, 23.162], [9.505, 7.079, 19.337], [5.704, -0.698, 22.069], [0.454, 3.435, 21.787], [9.204, 0.665, 23.549], [9.16, 1.982, 19.521], [2.203, 0.67, 23.556], [3.954, 1.966, 23.18], [5.704, 0.667, 23.547], [2.225, 3.602, 18.314], [7.601, 6.161, 19.495], [0.414, 5.043, 18.14], [2.204, 8.362, 23.593], [2.204, 3.114, 23.6], [2.212, 2.043, 19.759], [9.542, 2.757, 16.09], [9.2, 3.11, 23.598], [0.457, 8.689, 21.777], [3.946, 0.717, 21.594], [5.699, -0.356, 19.984], [2.202, 5.92, 23.54], [1.846, 7.093, 19.307], [7.452, 0.712, 21.591], [7.536, 2.398, 17.568], [2.215, -0.529, 19.945], [5.728, 5.388, 19.75], [5.7, 3.937, 16.179], [5.489, 2.099, 16.872], [4.256, 7.906, 18.844], [3.942, 5.965, 21.576], [9.15, 8.858, 18.092], [0.456, 7.212, 23.161], [5.706, 8.358, 23.588], [2.204, -0.692, 22.074], [7.454, 8.685, 21.77], [1.913, -0.041, 15.147], [8.695, 8.271, 15.325], [3.952, 8.689, 21.777], [2.325, 8.816, 18.167], [0.454, 1.965, 23.181], [3.955, 0.939, 19.488], [9.205, 5.915, 23.528], [0.5, 0.939, 19.517], [9.204, 4.546, 22.06], [2.204, 4.552, 22.065], [3.86, 6.118, 19.532], [3.702, 2.378, 17.74], [5.707, 3.112, 23.599], [7.521, -0.397, 13.516], [0.932, -0.128, 17.781], [5.702, 5.918, 23.527], [0.456, 0.717, 21.594], [7.454, 1.963, 23.177], [2.51, 4.608, 19.96], [9.328, -0.605, 19.782], [9.203, 8.355, 23.586], [3.834, -0.287, 17.855], [9.254, 3.546, 18.204], [9.206, -0.698, 22.07], [0.376, 7.816, 17.509], [7.452, 5.958, 21.573], [0.656, 1.191, 16.175], [8.352, 1.49, 16.109], [5.519, 6.656, 16.592], [3.752, 6.343, 16.263], [0.578, 2.434, 17.94], [6.852, 1.46, 15.216], [8.913, 0.126, 17.156], [7.753, 5.668, 15.065], [7.82, 5.177, 17.688], [2.764, 6.148, 13.515], [5.722, 9.218, 15.506], [7.3, 8.057, 18.298], [0.453, 7.561, 13.53], [3.369, 5.282, 17.638], [6.673, 5.327, 16.359], [2.898, 1.26, 14.514], [10.231, 8.982, 13.113], [4.559, 1.189, 15.125], [9.642, 0.618, 14.845], [5.977, 0.018, 14.378], [8.977, 9.654, 14.243], [3.332, 5.618, 14.796], [5.638, 2.177, 19.363]]}, "run_times": ["melt and quench of 2 cells with the learned potential PET-MAD, 64 runs (166 atoms): 2,776 to 7,722 s each on 4 vCPUs (AMD EPYC, Intel Xeon).", "r²SCAN relaxation, 128 runs (166 atoms): 108 to 814 s each on 16 vCPUs (AMD EPYC, Intel Xeon).", "HSE06 single point, 4 runs (166 atoms): 473 to 689 s each on 16 vCPUs (AMD EPYC)."]}